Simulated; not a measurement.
{"formula": "GdAlO3", "space_group": "Pnma", "property": "the elastic constants, and the bulk, shear and Young's moduli", "method": {"name": "small strains, starting from the crystal as relaxed in BEEF-vdW", "program": "VASP 6.6.1", "run_in": "BEEF-vdW", "as_run": ["VASP strained the relaxed crystal, in BEEF-vdW."], "in_general": "The cell is strained slightly along each independent direction, its atoms are relaxed, and the elastic constants are read from the stresses, in the ground state's own method and magnetic order. The moduli are Hill's means for a dense polycrystal at 0 K. They say how a perfect crystal gives at first, and nothing of when it yields or breaks. Our DFT code, VASP or ABINIT gives the forces and stresses, and our own scripts fit the constants to them. Outside our DFT code they also relax the atoms, and they correct VASP's stress for its cutoff."}, "notes": ["VASP strained the relaxed crystal, in BEEF-vdW."], "values": {"bulk_modulus_in_GPa": 181, "shear_modulus_in_GPa": 109, "Young's_modulus_in_GPa": 273}, "structure": {"cell": {"a": 5.382, "b": 7.53, "c": 5.302}, "sites": [["Gd", "4c", 0.0418, 0.25, 0.4907], ["Al", "4a", 0, 0, 0], ["O", "4c", 0.4829, 0.25, 0.5761], ["O", "8d", 0.2125, 0.5404, 0.713]], "relaxed_in": "BEEF-vdW", "starting_structure": "a measured one from the Crystallography Open Database"}, "notes_on_the_results": {"notes": ["Elastic constants in GPa (atoms relaxed under strains of about 1%, x along a and y in the plane of a and b): C₁₁ = 275, C₁₂ = 116, C₁₃ = 103, C₂₂ = 304, C₂₃ = 135, C₃₃ = 351, C₄₄ = 133, C₅₅ = 88.4, C₆₆ = 146.", "A polycrystal, by Hill's mean: bulk modulus 181 GPa, shear modulus 109 GPa, Young's modulus 273 GPa, Poisson's ratio 0.25."]}, "run_times": {"this_calculation": ["The learned potential PET-OMat, finite-difference Hessian to precondition DFT's relaxation, 7 runs (20 atoms): 11 to 12 s each on 4 vCPUs (AMD EPYC), summing to 82 s.", "VASP, BEEF-vdW relaxation in a fixed cell for the elastic constants, 7 runs (20 atoms, 96 k-points, spin-polarised): from 6.3 min (2 steps) to 14 min (3 steps) on 32 vCPUs (AMD EPYC), summing to 65 min.", "Together these used 35 vCPU-hours."]}}